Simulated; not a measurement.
{"formula": "CaHfSi2O7", "space_group": "C2", "property": "lattice thermal conductivity", "of": {"temperature_K": 600}, "method": {"name": "the phonons' Boltzmann equation with three-phonon, four-phonon and isotope scattering, and wave-like tunnelling between branches, on forces from r²SCAN", "program": "The DFT code, phono3py 4.13 and FourPhonon 1.3, with our own scripts for the force constants", "known_error": "In our test of r²SCAN near 300 K on 7 crystals with such strongly damped phonons, it was typically a factor of 1.4 from the measured value, and mostly too low."}, "notes": ["The crystal is taken as perfectly ordered, and any mixing of its elements on one kind of site, as in a solid solution, would usually lower the conductivity, and greatly if their masses differ widely.", "The conductivity is a mean over directions, for the perfect lattice as it is at 0 K, whether or not that survives to this temperature.", "The force constants were fitted to the forces in 142 randomly displaced supercells, with Born charges found by perturbation theory with r²SCAN.", "The strongest bonds set the cubic forces' share, which says little of a loosely held atom.", "The carriers' medians are weighted by the heat that each mode carries, and that of the free path needn't be the product of the other two. These medians follow whichever modes still carry the heat, so more scattering can raise them.", "Branches are counted from the lowest at each wavevector.", "The phonons' mesh has 770 wavevectors, and a listed mode's share of the heat is that of all its equivalent wavevectors together. The modes nearest Γ also stand for the longer waves that the mesh misses, so their shares, and those of the lowest frequencies, depend on the mesh. The four-phonon rates are sampled at random, so the lifetime and share of a mode that is scattered mostly that way can be far off.", "Tunnelling between branches is in the conductivity, and is left out of the shares of the heat and of the medians.", "Wavevectors q are in the reciprocal axes of the conventional cell.", "The values leave out spin–orbit coupling.", "The remaining notes are on the crystal's structure and ground state.", "The gap in r²SCAN is typically 20 to 30% too narrow, by our tests."], "caution": "Some of these results are doubtful; see the notes after them.", "structure": {"cell": {"a": 6.847, "b": 8.626, "c": 4.679, "beta": 101.55}, "sites": [["Ca", "2a", 0, 0, 0], ["Hf", "2a", 0, 0.6081, 0], ["Si", "4c", 0.2127, 0.2841, 0.4188], ["O", "2b", 0, 0.2288, 0.5], ["O", "4c", 0.1249, 0.7915, 0.2793], ["O", "4c", 0.1874, 0.4464, 0.2377], ["O", "4c", 0.2336, 0.6452, 0.7883]], "relaxed_in": "r²SCAN", "starting_structure": "a calculated one from the Open Quantum Materials Database"}, "values": {"conductivity_W_per_m_K": 1.9, "conductivity_by_axis_W_per_m_K": {"a": 1.9, "b": 1.5, "c": 2.2}, "isotopically_pure_conductivity_W_per_m_K": 1.9, "conductivity_in_100_nm_grains_W_per_m_K": 1.7, "conductivity_by_axis_within_one_100_nm_grain_W_per_m_K": {"a": 1.8, "b": 1.4, "c": 1.9}, "frequency_below_which_heat_is_carried_in_100_nm_grains_cm-1": {"50%": 111, "90%": 508}, "percent_of_heat_by_the_lowest_three_branches_in_100_nm_grains": 50, "lattice_thermal_diffusivity_mm2_per_s": 0.64, "isochoric_heat_capacity_MJ_per_m3_K": 2.96, "heat_carriers": {"median_free_path_nm": 3.0, "median_speed_km_per_s": 3.1, "median_lifetime_ps": 1.0, "percent_of_heat_capacity_that_carries_half_the_heat": 1.1}, "frequency_below_which_heat_is_carried_cm-1": {"50%": 85, "90%": 476}, "percent_of_heat_by_frequency_cm-1": {"0 to 100": 53, "100 to 200": 14, "200 to 300": 12, "300 to 400": 7, "400 to 500": 5, "500 to 600": 5, "over 600": 5}, "percent_of_heat_by_branch": {"1": 19, "2": 25, "3": 14, "4": 6, "5": 1, "6": 1, "7 to 33": 35}, "modes_that_carry_the_most_heat": [{"branch": 2, "at": "q = (1/7, 0, −1/11)", "equivalent_wavevectors": 2, "frequency_cm-1": 30, "speed_km_per_s": 3.6, "lifetime_ps": 37, "percent_of_heat": 5.2}, {"branch": 3, "at": "q = (0, 0, 1/11)", "equivalent_wavevectors": 2, "frequency_cm-1": 46, "speed_km_per_s": 7.0, "lifetime_ps": 10, "percent_of_heat": 5.1}, {"branch": 2, "at": "q = (0, 0, 1/11)", "equivalent_wavevectors": 2, "frequency_cm-1": 30, "speed_km_per_s": 5.0, "lifetime_ps": 11, "percent_of_heat": 3.0}, {"branch": 3, "at": "q = (0, 1/5, 0)", "equivalent_wavevectors": 2, "frequency_cm-1": 50, "speed_km_per_s": 6.1, "lifetime_ps": 5.1, "percent_of_heat": 2.5}, {"branch": 1, "at": "q = (0, 1/5, 1/11)", "equivalent_wavevectors": 4, "frequency_cm-1": 32, "speed_km_per_s": 3.1, "lifetime_ps": 10, "percent_of_heat": 2.1}, {"branch": 2, "at": "q = (1/7, 0, 0)", "equivalent_wavevectors": 2, "frequency_cm-1": 34, "speed_km_per_s": 4.6, "lifetime_ps": 6.4, "percent_of_heat": 1.6}, {"branch": 2, "at": "q = (0, 1/5, 1/11)", "equivalent_wavevectors": 4, "frequency_cm-1": 38, "speed_km_per_s": 4.3, "lifetime_ps": 4.0, "percent_of_heat": 1.5}, {"branch": 1, "at": "q = (1/7, 1/5, −2/11)", "equivalent_wavevectors": 4, "frequency_cm-1": 49, "speed_km_per_s": 2.9, "lifetime_ps": 10, "percent_of_heat": 1.4}], "heat_capacity_weighted_anharmonic_linewidth_percent_of_frequency": 7.7, "that_linewidth_without_four_phonon_scattering_percent": 5.0, "cubic_forces_at_classical_thermal_displacements_percent_of_harmonic": 19, "four_phonon_percent_of_heat_carrying_phonons_scattering": 26, "tunnelling_percent_of_conductivity": 34}, "ground_state": {"method": "r²SCAN", "program": "dft", "energy_above_hull_meV_per_atom": 1, "magnetic_order": "none"}, "notes_on_the_results": {"notes": ["The conductivity would be 31% higher without four-phonon scattering, and unchanged in the relaxation-time approximation.", "Our own correction for the longest sound waves, which phono3py's mesh samples poorly, gives 8% of the conductivity.", "The grains' walls are taken to scatter every phonon. The conductivity in grains includes 0.64 W/(m K) of tunnelling, which was calculated again with the walls' scattering added to the modes' widths. The values by axis within one grain include tunnelling.", "Tunnelling isn't calculated again for the mean values without four-phonon scattering and with one isotope of each element, but is held at 0.64 W/(m K).", "By the fitted force constants, the lowest optical mode at Γ is 74 cm⁻¹, moving the atoms mostly along c, with 80% of its kinetic energy on Ca; and the lowest mode of the waves that double the cell, at q = (1/2, 1/2, 0), is 60 cm⁻¹, with 58% of its kinetic energy on Hf and 26% on O. A mode can be low because its atoms are heavy, so these shares needn't show which atom is held most loosely.", "At 600 K its phonons are strongly damped. Heat then also shifts their frequencies, which is left out, and can change the value by a third or more.", "A separate calculation of its harmonic spectrum, by frozen waves, found no imaginary mode at its own wavevectors."]}, "run_times": {"this_property": ["Drawing of randomly displaced supercells: 2 s on 4 vCPUs (AMD EPYC).", "r²SCAN single point, 54 runs: from 7 s (55 atoms, 2×2×2 k-mesh) to 28 s (55 atoms, 9 k-points) on 16 vCPUs (AMD EPYC), summing to 11 min.", "r²SCAN single point, 92 runs: from 10 s (33 atoms, 2×2×2 k-mesh) to 29 s (55 atoms, 6 k-points) on 4 vCPUs (AMD EPYC), summing to 27 min.", "r²SCAN DFPT permittivity and Born charges with their ground state (11 atoms, 75 k-points, further k-points of its own for the field's response): 10 s on 16 vCPUs (AMD EPYC).", "phono3py and FourPhonon, phonon Boltzmann transport with three-phonon scattering and randomly sampled four-phonon processes, after a fit of force constants to given forces (11 atoms, 770 three-phonon q-points): 6.2 min on 16 vCPUs (AMD EPYC).", "Together these used 6.3 vCPU-hours."]}}